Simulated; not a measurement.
{"formula": "Ni6SiTe2", "space_group": "I4mm", "property": "a calculation that gave no result", "of": {"calculation": "the spins' linear response", "settings": {"transition": "Curie", "functional": "r2SCAN"}}, "method": {"name": "the spins' linear response, for the crystal as relaxed in r²SCAN", "program": "dft"}, "caution": "The crystal's structure or ground state is in some doubt; see the notes after the results.", "structure": {"cell": {"a": 3.698, "c": 18.568}, "sites": [["Ni", "2a", 0, 0, 0], ["Ni", "2a", 0, 0, 0.3092], ["Ni", "4b", 0, 0.5, 0.0835], ["Ni", "4b", 0, 0.5, 0.4159], ["Si", "2a", 0, 0, 0.499], ["Te", "2a", 0, 0, 0.173], ["Te", "2a", 0, 0, 0.8195]], "relaxed_in": "r²SCAN", "starting_structure": "a calculated one, made by putting other elements into a structure from the Materials Project or the Crystallography Open Database and relaxing it with the learned potential PET-OMat"}, "ground_state": {"method": "r²SCAN", "program": "dft", "energy_above_hull_meV_per_atom": 54, "magnetic_order": "ferromagnetic", "kind_of_order_is_decided_in_this_method": false}, "notes_on_the_results": {"notes": ["The calculation in r²SCAN gave no ordering temperature. In this calculation the moments die, so there is nothing to couple.", "The remaining notes are on the crystal's structure and ground state.", "The magnetic order is undecided, since the lowest states are too close to rank with confidence. DFT often gives a metal weak moments that the real one lacks, so this one's may not be real."]}, "run_times": {"this_calculation": ["r²SCAN single point (9 atoms, 100 k-points, spin-polarised, light settings): 17 s on 4 vCPUs (AMD EPYC)."]}}